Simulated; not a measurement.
{"formula": "PbMnIrO6", "space_group": "P-31c", "property": "magnetocrystalline anisotropy and orbital moments", "method": {"name": "r²SCAN with spin–orbit coupling, in the projected form, by second variation", "program": "dft", "known_error": "Our tests hardly cover such a crystal, and so don't give its error. r²SCAN has no unique form for spins that can tilt. On 60 random magnets with small cells, in the DFT code but with older PAW data and coarser k-meshes, the spin–orbit part in its multicollinear form, which we trust less, differed from the projected form's by a median of 21%, and had the other sign for 6. In the projected form, second variation came within 10% of self-consistent runs for 56 of the 58 of those that had both."}, "notes": ["With so heavy an element, second variation can be a third off a self-consistent result.", "With 4d and 5d ions we have set three insulators against measurements, whose sizes are uncertain by a factor of two or three. For SrRu₂O₆ and NaOsO₃ r²SCAN gave the measured easy axis, but a smaller size, by up to about five times, or fifteen with canting left out. For (NH₄)₂ReF₆, with rubidium standing in for its ammonium, it gave about twice the size that a powder's susceptibility suggests, and the other sign.", "The anisotropy is for 0 K, and includes the dipolar energy. We haven't tested the orbital moments against measurements.", "The remaining notes are on the crystal's structure and ground state.", "With spin–orbit coupling a gap in r²SCAN+U is usually too narrow, so it needn't be nearer the real one than the gap without.", "The magnetic orders were compared without spin–orbit coupling, which is strong on Ir, and can change which is lowest.", "r²SCAN+U can choose the wrong magnetic order, or give one to a crystal that really has none."], "caution": "The crystal's structure or ground state is in some doubt; see the notes after the results.", "values": {"anisotropy_constant_MJ_per_m3": 21.5, "anisotropy_energy_meV_per_magnetic_atom": 7.9, "easy_axis": "c", "direction_is_clear_of_the_known_error": null, "orbital_moments_μB": {"spins along c": {"Mn": -0.026, "Ir": -0.028, "O": 0.014}, "spins along [1 −1 0]": {"Mn": -0.017, "Ir": 0.013, "O": 0.009}}}, "structure": {"cell": {"a": 5.102, "c": 10.427}, "sites": [["Pb", "2b", 0, 0, 0], ["Mn", "2c", "1/3", "2/3", 0.25], ["Ir", "2d", "2/3", "1/3", 0.25], ["O", "12i", 0.0047, 0.3801, 0.1492]], "relaxed_in": "r²SCAN+U (U = 1.7 eV on Mn)", "starting_structure": "a calculated one from the Alexandria database"}, "ground_state": {"method": "r²SCAN+U", "program": "dft", "energy_above_hull_meV_per_atom": 31, "magnetic_order": "antiferromagnetic"}, "notes_on_the_results": {"notes": ["In the calculated order, spins are opposed in all of the Ir–Mn pairs at 2.95 Å. The real crystal's pattern can be another.", "These values may be far off, even in sign, since it is an insulator whose Ir has a d orbital of the minority spin that is 58% full.", "Spin–orbit coupling is added to the collinear state by second variation. In r²SCAN the spin moments within atomic spheres are Mn ±2.44, Ir ±1.01, O ±0.16 μB. This calculation leaves out the U, so its moments and gap differ from the ground state's. The magnetic atoms are taken to be those of Mn and Ir. Without spin–orbit coupling, and on a rough k-mesh, the gap is about 0.2 eV.", "The easy axis comes out as c. Spins at right angles to it, along [1 −1 0], cost 7.87 meV per magnetic atom more, so K = 21.45 MJ/m³, to within about 0.29 from the k-points and their smearing.", "In meV per magnetic atom, the energy along [1 −1 0] less that along c is made of +7.85 from spin–orbit coupling in second variation and +0.02 from the dipolar fields between the atoms (without a sample's shape). Half the change in each element's spin–orbit energy is Pb −0.43, Mn −0.03, Ir +8.89, O +0.17. That splits what two elements cause together equally between them, and would add up to the first part if second order were exact.", "Orbital moments are means over a site's atoms, projected on orthogonalised (Löwdin) atomic orbitals, in second variation, and positive where parallel to the atom's spin.", "The dipolar part is summed over the spin density of the run without spin–orbit coupling. It leaves out each atom's field on itself, taking an atom to be all the points that lie nearest to it.", "In its projected form, r²SCAN sees the spin density only along the direction that is being tested, so a tilt of the spins away from that direction has no exchange field.", "The finest k-mesh has 600 points, with a smearing of 0.05 eV. The directions are compared by their free energies at that smearing. The PAW data and the cutoff, of 627 eV, are the defaults of the DFT code.", "The remaining notes are on the crystal's structure and ground state.", "The crystal has moments on Ir, which has no U, and in our tests on such compounds so narrow a gap in r²SCAN+U was typically a seventh of HSE06's."]}, "run_times": {"this_property": ["r²SCAN single point (18 atoms, 75 k-points, spin-polarised): 23 s on 4 vCPUs (Intel Xeon).", "NumPy and SciPy, dipolar sum over the spin density: 15 s on 4 vCPUs (Intel Xeon).", "r²SCAN single point with force-theorem magnetic anisotropy, continued from the converged state (18 atoms, 75 k-points, 600-point k-mesh for the non-self-consistent bands, spin-polarised): 2.8 min on 4 vCPUs (Intel Xeon).", "Together these used 14 vCPU-minutes."]}}